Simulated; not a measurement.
{"material": "amorphous Si₉₁H₉ at 2.272 g/cm³", "nominal_atomic_percent": {"H": 9.0, "Si": 91.0}, "how_its_cells_were_made": "Learned potentials (NEPs) cooled 6 melts of about 110 atoms (starting temperature 2000 to 2100 K) at 4.5 to 290 K/ps, at the stated density. Of several coolings of each, the amorphous one of lowest energy was annealed by the learned potential PET-MAD. The amorphous ones were 4 from NEP89 and 2 from the NEP fitted to PBEsol. VASP, in r²SCAN+rVV10 without spin, then relaxed each glass's atoms at 0 K. Springs hindered gas molecules from forming while it was hot. The density is an input. So fast a quench leaves far more dangling bonds than a real film has, and the composition may really crystallise or unmix.", "cell": "Number 2 of 6. One cell's values scatter about the glass's.", "atoms_in_the_cell": {"H": 10, "Si": 99}, "structure": {"method": "A learned potential's quench, last relaxed in r²SCAN+rVV10 by our DFT code.", "cubic_cell_side_angstrom": 12.682, "positions_angstrom": {"H": [[11.57, 12.37, 6.88], [2.71, 5.76, 7.16], [10.7, 12.48, 9.22], [9.15, 8.26, 4.01], [6.86, 6.68, 2.56], [4.79, 1.88, 7.93], [10.6, 10.5, 8.89], [4.81, 7.05, 2.51], [11.04, 5.88, 9.09], [5.83, 2.62, 1.55]], "Si": [[2.87, 3.18, 5.57], [10.79, 6.95, 5.23], [5.68, 0.69, 7.87], [0.35, 1.23, 2.8], [11.99, 8.09, 3.58], [12.25, 10.4, 2.86], [12.58, 6.6, 0.47], [12.41, 5.66, 6.35], [7.28, 1.52, 4.17], [12.51, 10.69, 0.55], [0.17, 2.14, 7.11], [3.2, 7.34, 5.45], [9.61, 9.39, 1.43], [2.08, 10.51, 4.74], [10.77, 7.33, 1.72], [1.64, 7.24, 9.27], [9.5, 5.97, 11.21], [4.02, 5.36, 0.31], [1.37, 10.74, 8.35], [2.74, 4.27, 11.39], [2.16, 0.08, 3.9], [9.63, 1.69, 11.66], [6.79, 11.67, 0.53], [8.08, 3.39, 5.41], [8.18, 4.75, 9.72], [2.26, 1.59, 9.63], [5.09, 5.8, 5.07], [0.64, 9.55, 6.4], [3.37, 0.45, 0.31], [5.95, 10.48, 5.73], [7.67, 9.97, 7.28], [10.71, 5.04, 7.9], [7.88, 0.94, 8.47], [6.08, 4.38, 12.41], [6.51, 4.6, 6.68], [0.58, 8.71, 12.21], [7.68, 9.6, 0.12], [0.28, 1.7, 0.45], [11.12, 3.1, 0.12], [11.06, 8.93, 6.48], [7.97, 2.46, 10.23], [11.26, 12.6, 3.64], [3.68, 9.59, 1.21], [8.35, 5.77, 7.64], [0.88, 5.14, 10.21], [5.89, 7.65, 10.21], [10.31, 11.07, 12.63], [6.54, 7.67, 12.52], [10.99, 9.05, 8.8], [2.72, 9.59, 11.78], [1.58, 7.32, 3.58], [7.64, 7.9, 8.52], [3.64, 10.13, 8.45], [4.16, 2.83, 10.15], [2.97, 4.22, 1.98], [8.9, 0.15, 0.65], [7.93, 5.76, 0.34], [0.59, 0.67, 11.01], [8.9, 10.19, 10.93], [1.69, 11.67, 12.15], [3.85, 9.61, 6.1], [1.02, 5.42, 2.25], [4.07, 0.18, 2.55], [0.35, 9.1, 9.87], [5.3, 12.68, 11.7], [9.47, 10.48, 5.81], [4.58, 7.46, 1.09], [8.76, 5.77, 4.54], [6.56, 9.5, 3.75], [3.64, 8.36, 9.95], [9.31, 5.51, 2.26], [5.09, 4.2, 8.52], [1.87, 9.45, 2.71], [1.38, 7.31, 6.93], [9.37, 8.08, 10.09], [5.36, 10.91, 2.22], [3.21, 0.87, 5.81], [7.65, 11.34, 9.21], [5.44, 2.11, 2.9], [10.49, 12.6, 5.87], [5.63, 0.15, 5.62], [0.54, 3.65, 5.38], [6.74, 7.07, 4.0], [1.29, 3.47, 8.67], [3.06, 4.37, 7.54], [10.9, 2.64, 8.24], [10.3, 3.36, 2.3], [6.01, 5.37, 10.27], [2.4, 2.62, 0.38], [12.46, 3.53, 3.21], [5.99, 2.23, 11.42], [1.74, 0.38, 7.69], [11.66, 5.1, 11.65], [9.29, 1.79, 6.79], [9.31, 1.11, 2.78], [5.27, 11.69, 9.44], [11.13, 1.0, 10.0], [4.26, 3.91, 3.88], [8.88, 9.71, 3.65]]}}, "density": {"method": "It's an input.", "g_per_cm3": 2.27}, "pressure": {"method": "The static pressure at that density, in r²SCAN+rVV10 by our DFT code.", "known_error": "It was within 1.5 GPa of VASP's in 19 films. It depends on the quench, and isn't a prediction of a deposited film's stress.", "gpa": 0.2}, "thermal_conductivity": {"method": "Calculated by the harmonic theory of Allen and Feldman, in r²SCAN+rVV10 without spin, by our plane-wave PAW DFT code. That relaxed the cell's atoms again at its volume, to 0.003 eV/Å, and found its force constants by perturbation theory, at 500 eV and the k-point (¼, ¼, ¼). They were interpolated to 4×4×4 wavevectors, with the long-ranged forces of the Born charges. A mode's diffusivity sums its couplings to the others by the heat flux, and we gave that sum's delta function a Gaussian's standard deviation of 1.1 meV, which is four spacings of the lower half of the modes. The modes have Bose–Einstein statistics, and the structure is frozen at every temperature. Anharmonicity, the long free paths of sound waves, any electrons' heat and a film's interfaces are left out.", "known_error": "It failed its check, and can read far too low. For 17 films of silicon nitride, silicon and carbon at room temperature, it gave a median 0.7 of the measured value, and 0.4 to 1.0 for eight in ten. It told them apart no better than one constant does. Hydrogenated silicon came out at a third of the measured value, and a bulk diamond-like carbon at under a tenth. Three carbon films read 0.8 to 1.5 at room temperature, and 0.4 to 0.9 at 100 K.", "cautions": ["Some of these results are doubtful; see the notes after them."], "at_300_k_w_per_m_k": 0.758, "along_x_y_and_z_at_300_k_w_per_m_k": [0.768, 0.793, 0.713], "by_temperature_w_per_m_k": {"100 K": 0.466, "150 K": 0.605, "200 K": 0.683, "250 K": 0.729, "300 K": 0.758, "400 K": 0.79, "500 K": 0.806, "600 K": 0.815}, "notes_on_the_results": {"cautions": ["In this cell, halving or doubling the Gaussian changes the value at 300 K by 14%.", "In this cell, halving or doubling the Gaussian changes the value at 100 K by 21%."]}}, "dielectric_response": {"method": "Perturbation theory in r²SCAN+rVV10 by our DFT code, on a shifted 2×2×2 mesh, with the ions' part from the harmonic modes at Γ. One soft mode can dominate that part in a cell.", "known_error": "These weren't checked against measurements, and defect levels in a quenched cell's gap can inflate them. In 16 cells the electronic constant was a median 7% above that of a method in VASP, and the static one 11%.", "electronic_dielectric_constant": 16.0, "static_dielectric_constant": 16.7, "mean_born_charges_e": {"H": -0.74, "Si": 0.08}}, "run_times": ["r²SCAN+rVV10 relaxation, perturbation theory with a field and Allen–Feldman sums in our DFT code (109 atoms): 1,846 s on 16 vCPUs (AMD EPYC)."]}